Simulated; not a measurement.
{"formula": "Tl2MnSiSe4", "space_group": "I-42m", "property": "magnetic ground state among collinear orders", "method": {"name": "r²SCAN+rVV10", "program": "dft", "known_error": "On insulators without a U in our tests, it told rightly whether a magnet has a net moment or is an antiferromagnet in 124 of 135, missed measured ordered moments by 0.4 μB on average, and gave an order to 9 of 22 that really have none. Its competing phases and elements may have used any of our builds. Put on one zero, their energies agreed within 0.13 meV per atom in nine of ten, but about one magnetic run in fifty ended in another state."}, "notes": ["The moments are spins alone, and a site's is that within a sphere whose radius is about 0.4 of its atom's shortest bond.", "The values with spin–orbit coupling rest on a further run, with no atom moved and the spins started along c. All the others leave it out.", "Without a U, the gap in r²SCAN+rVV10 of a compound with moments on an open d shell can be several times too narrow.", "With spin–orbit coupling a gap in r²SCAN+rVV10 is usually too narrow, so it needn't be nearer the real one than the gap without."], "caution": "Some of these results are doubtful; see the notes after them.", "structure": {"cell": {"a": 8.006, "c": 6.475}, "sites": [["Tl", "4c", 0, 0.5, 0], ["Mn", "2a", 0, 0, 0], ["Si", "2b", 0, 0, 0.5], ["Se", "8i", 0.1595, 0.1595, 0.281]], "relaxed_in": "r²SCAN+rVV10", "starting_structure": "a calculated one, made by putting other elements into a structure from the Materials Project or the Crystallography Open Database and relaxing it with the learned potential PET-OMat"}, "values": {"magnetic_order": "antiferromagnetic", "kind_of_order_is_decided_in_this_method": true, "net_moment_μB_per_formula_unit": 0.0, "site_moments_μB": {"Mn": [4.3, -4.3]}, "with_spin_orbit": {"sizes_of_spin_moments_μB": {"Mn": 4.3}}, "without_it_on_the_same_k_points": {"sizes_of_spin_moments_μB": {"Mn": 4.3}}, "list_of_orders": [{"order": "the ground state's order (spins opposed in all of the Mn–Mn pairs at 6.47 Å and half at 6.52 Å)", "energy_meV_per_magnetic_atom": -14.8}, {"order": "spins opposed in none of the Mn–Mn pairs at 6.47 Å and all at 6.52 Å", "energy_meV_per_magnetic_atom": -13.4}, {"order": "spins opposed in none of the Mn–Mn pairs at 6.47 Å and half at 6.52 Å", "energy_meV_per_magnetic_atom": -8.2}, {"order": "parallel spins", "energy_meV_per_magnetic_atom": 0}]}, "ground_state": {"method": "r²SCAN+rVV10", "program": "dft", "energy_above_hull_meV_per_atom": 0}, "notes_on_the_results": {"notes": ["By their coarse meshes of k-points, the list's energies can be several meV off.", "Spins are opposed in all of the Mn–Mn pairs at 6.48 Å and in half at 6.52 Å. The spins form alternating (101) layers, 5.0 Å apart. With its spins parallel, the net moment is 5.00 μB per formula unit, which counts the spin outside the spheres too.", "This is the lowest state found from four collinear starts. The list's distances and energies, per Mn, are from rougher runs with fewer k-points, on the structure relaxed from parallel spins. With the two compared states relaxed and with the full k-points, this state lies 14.6 meV per Mn below parallel spins.", "In its magnetic order, a distortion shifts atoms by up to 0.01 Å, which is averaged out in the structure that is given."]}}